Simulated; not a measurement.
{"material": "amorphous SiO₂/largely crystalline HfO₂ with an oxide layer of Ba", "family": "dipole layers between amorphous silica and largely crystalline hafnia", "design": {"dopant": "Ba", "codopant": null, "share": 50}, "added_cations_1e14_per_cm2": {"Ba": 7.26}, "method": "Learned potentials made this structure. NEP89 quenched the two films, and PET-MAD relaxed them, and then, with every mass set to 25 u, melted the middle of the stack at 5000 K, held it at 3200 K for 4.5 ps, cooled it to 1400 K in 9 ps and then to 100 K, and relaxed it. r²SCAN at 500 eV (PAW, Γ point, dipole correction) then relaxed it for up to 12 steps, towards 0.12 eV/Å. Atoms tagged 0 stayed where the potentials put them, and those tagged 2 moved as one body. The undoped stacks' and crystalline oxides' values were calculated beforehand in the DFT code, with the same PAW files. A threshold shift is the vacuum step of a blank, which is the same stack with a layer of HfO₂, less this stack's.", "check_against_measurements": "This method missed its check: for six elements, differences between mean shifts were 0.32 V off, where 0.25 was allowed and predicting no change gives 0.44. That supports a large change's direction, and not its size. The other quantities are unchecked. No measured shift was compared for Ba.", "limits": "There is no silicon channel, gate metal or fixed charge, and the layer was put at the interface by hand. The potentials have no explicit long-range electrostatics. PET-MAD's energies favour large dipoles more than r²SCAN's do, so it probably exaggerates differences between layers. The slab's free faces can set its gap. The melt's height is fixed by an assumed volume for each oxide, which the added thickness mostly repeats.", "note": "This is one small glass. Its step scatters from glass to glass by 0.6 to 1.2 V, depending on the layer, so only the mean of many is a prediction. A state's shares are as the DFT code divides it among the atoms, and another division would give other shares.", "zero_of_the_shifts": "The blank only adds HfO₂ to HfO₂, which should shift nothing, yet its vacuum step lies 0.26 ± 0.05 V from that of the stack with no layer, for an unknown cause. So the zero of these shifts is unsure by about that much, and those from the blank were mostly more negative than the measured ones.", "threshold_shift_of_all_cells_V": {"mean": -1.329, "standard_error": 0.079, "cells": 126, "mean_from_the_stack_with_no_layer": -1.066}, "r2SCAN": {"vacuum_step_hafnia_less_silica_eV": -0.848, "slab_gap_eV": 3.956, "highest_filled_state_shares": {"Si": 0.01, "O": 0.94, "Hf": 0.01, "Ba": 0.04}, "lowest_empty_state_shares": {"Si": 0.0, "O": 0.39, "Hf": 0.61, "Ba": 0.0}, "threshold_shift_V": -0.548, "largest_force_left_eV_per_angstrom": 0.084, "dopants": {"Ba": {"effective_coordination_number": 5.25, "oxygen_bond_angstrom": 2.661, "share_of_its_oxygens_on_Si": 0.66, "share_of_its_oxygens_on_Hf": 0.52}}, "Si_O_Si_bridges": 40, "oxygens_on_one_Si": 16, "O_O_bonds": 0}, "structure_from_the_learned_potentials": {"cell_angstrom": [10.5, 10.5, 29.0], "elements": "Si O O Si O O O O O O O O O O Si O O O O Si O Si O Si O O O Si O O Si O Si Si O O O O O Si O O Si Si Si Si Si O O O O O O Si Si O O O Si Si Si Si O O O O O O Si Si O O O O Hf O O Hf Hf O O Hf O O O O O Hf Hf O O Hf Hf O O Hf O O O O O Hf O O O Hf Hf Hf O O Hf O O O Hf O O O O O O O O Hf O Hf Hf Hf Hf O O O O O O O O Hf Hf Hf Hf O O O Ba Ba Ba O Ba Ba Ba O Ba O O O Ba O O O", "tags": "1001111100110100100000001010110110011001000101000001100100111100111110012212212222211111122211212111212122211212122211221122112121112212122211111111111111111111", "positions_angstrom": [[5.665, 4.375, 9.288], [6.033, 1.217, 6.082], [3.886, 8.082, 8.398], [3.88, 4.82, 15.676], [9.357, 4.103, 15.371], [9.593, 7.448, 10.688], [1.111, 9.322, 14.432], [6.503, 3.02, 8.839], [4.447, 2.524, 7.808], [1.002, 2.716, 5.045], [2.921, 2.843, 12.283], [8.574, 9.857, 10.193], [8.086, 0.843, 7.768], [1.464, 7.755, 9.557], [3.244, 1.565, 8.338], [6.092, 9.52, 7.614], [1.19, 6.169, 11.733], [9.304, 9.105, 7.817], [6.905, 5.936, 5.81], [1.547, 9.244, 5.649], [5.449, 5.414, 8.061], [9.769, 4.477, 8.278], [0.288, 3.91, 7.177], [2.596, 6.413, 5.772], [6.49, 0.036, 12.294], [10.462, 9.365, 5.37], [10.468, 0.716, 9.081], [6.982, 0.121, 6.784], [4.328, 4.167, 10.202], [7.386, 5.874, 15.488], [2.14, 1.703, 5.66], [7.742, 2.242, 11.18], [8.765, 5.399, 16.16], [4.805, 9.402, 8.585], [7.857, 9.764, 5.716], [9.095, 3.358, 9.218], [7.203, 8.164, 11.664], [8.753, 5.523, 7.587], [1.642, 5.239, 5.174], [3.804, 2.805, 10.987], [5.622, 3.816, 5.909], [9.032, 7.354, 5.753], [8.516, 5.862, 6.024], [6.503, 1.647, 12.105], [4.952, 2.414, 6.258], [10.241, 10.11, 13.863], [9.152, 8.893, 6.181], [4.192, 6.049, 5.752], [2.104, 0.169, 5.108], [2.278, 7.878, 5.067], [9.487, 4.816, 5.162], [2.907, 1.95, 9.861], [9.506, 9.139, 12.677], [5.515, 5.344, 6.425], [2.284, 7.912, 8.149], [5.308, 9.448, 10.134], [2.138, 6.531, 7.327], [2.01, 1.713, 7.296], [9.144, 10.454, 8.729], [8.728, 8.669, 11.301], [0.489, 6.618, 10.376], [7.678, 3.258, 9.932], [3.814, 0.082, 8.176], [1.738, 9.137, 7.252], [0.121, 5.398, 9.355], [0.106, 0.963, 13.069], [6.926, 4.718, 10.381], [5.148, 1.936, 11.244], [5.84, 9.14, 11.668], [0.465, 4.179, 5.587], [3.65, 2.209, 5.31], [4.713, 8.534, 12.601], [7.21, 10.183, 23.889], [1.963, 3.172, 23.906], [7.261, 8.446, 19.799], [1.963, 10.177, 23.894], [4.406, 6.669, 23.955], [2.041, 8.451, 19.839], [5.835, 3.172, 22.414], [9.65, 3.176, 23.952], [7.21, 3.18, 23.882], [0.59, 10.178, 22.422], [9.652, 6.68, 23.946], [1.409, 3.126, 20.045], [1.062, 0.737, 18.103], [5.778, 8.32, 18.206], [3.775, 4.564, 19.059], [5.066, 3.209, 18.366], [7.623, 4.88, 19.783], [1.962, 6.68, 23.904], [4.406, 3.167, 23.95], [0.592, 3.179, 22.431], [2.05, 5.1, 19.83], [0.777, 6.773, 20.331], [9.975, 4.927, 22.137], [4.965, 10.333, 18.052], [1.999, 8.425, 21.942], [6.297, 1.586, 18.206], [6.064, 10.182, 20.081], [3.332, 9.931, 19.585], [7.247, 8.427, 21.937], [10.012, 6.777, 18.328], [9.973, 8.428, 22.131], [3.28, 6.938, 19.601], [2.002, 4.93, 21.949], [8.505, 8.428, 23.519], [3.254, 1.42, 23.527], [9.858, 10.12, 18.799], [8.639, 3.211, 19.974], [7.248, 4.935, 21.933], [2.2, 1.209, 19.752], [4.406, 10.17, 23.953], [8.621, 8.604, 18.188], [9.652, 10.178, 23.945], [8.502, 1.427, 23.516], [7.246, 1.428, 21.931], [1.009, 5.429, 18.217], [6.076, 6.696, 20.283], [9.974, 1.431, 22.132], [4.719, 1.421, 22.131], [3.367, 9.834, 16.748], [6.055, 3.158, 20.27], [4.724, 4.924, 22.14], [3.254, 8.419, 23.528], [8.575, 10.16, 20.286], [4.881, 6.449, 18.487], [8.502, 4.927, 23.519], [1.546, 10.202, 16.316], [5.836, 10.173, 22.42], [0.806, 10.173, 20.353], [3.711, 1.692, 18.529], [0.786, 8.547, 18.171], [1.998, 1.432, 21.943], [4.722, 8.421, 22.137], [9.343, 10.284, 15.207], [7.212, 6.679, 23.898], [8.9, 1.2, 18.174], [0.593, 6.678, 22.428], [5.841, 6.674, 22.425], [3.258, 4.921, 23.533], [7.575, 1.514, 19.815], [2.321, 4.443, 15.457], [1.736, 1.408, 15.518], [4.705, 3.5, 16.333], [6.633, 5.152, 13.199], [2.733, 7.16, 13.569], [7.74, 1.808, 15.882], [9.714, 6.748, 16.292], [4.147, 1.372, 14.672], [0.818, 3.505, 13.538], [0.571, 3.183, 17.208], [8.788, 5.044, 17.811], [1.242, 0.11, 10.959], [6.501, 2.393, 13.514], [4.456, 5.26, 14.218], [8.61, 6.672, 19.844], [7.426, 8.462, 15.772], [4.121, 6.114, 16.68], [5.868, 10.491, 16.273], [6.244, 4.933, 18.286]]}, "structure_after_r2SCAN": {"cell_angstrom": [10.5, 10.5, 29.0], "elements": "Si O O Si O O O O O O O O O O Si O O O O Si O Si O Si O O O Si O O Si O Si Si O O O O O Si O O Si Si Si Si Si O O O O O O Si Si O O O Si Si Si Si O O O O O O Si Si O O O O Hf O O Hf Hf O O Hf O O O O O Hf Hf O O Hf Hf O O Hf O O O O O Hf O O O Hf Hf Hf O O Hf O O O Hf O O O O O O O O Hf O Hf Hf Hf Hf O O O O O O O O Hf Hf Hf Hf O O O Ba Ba Ba O Ba Ba Ba O Ba O O O Ba O O O", "tags": "1001111100110100100000001010110110011001000101000001100100111100111110012212212222211111122211212111212122211212122211221122112121112212122211111111111111111111", "positions_angstrom": [[5.706, 4.34, 9.228], [6.033, 1.217, 6.082], [3.886, 8.082, 8.398], [3.644, 5.228, 15.208], [9.014, 4.64, 14.85], [9.545, 7.561, 10.652], [1.013, 9.786, 13.968], [6.549, 3.029, 8.68], [4.447, 2.524, 7.808], [1.002, 2.716, 5.045], [2.882, 2.94, 12.176], [8.413, 9.888, 10.106], [8.086, 0.843, 7.768], [1.437, 7.775, 9.538], [3.244, 1.565, 8.338], [6.092, 9.52, 7.614], [1.064, 6.244, 11.721], [9.304, 9.105, 7.817], [6.905, 5.936, 5.81], [1.547, 9.244, 5.649], [5.449, 5.414, 8.061], [9.769, 4.477, 8.278], [0.288, 3.91, 7.177], [2.596, 6.413, 5.772], [6.428, 0.086, 12.299], [10.462, 9.365, 5.37], [10.47, 0.66, 9.104], [6.982, 0.121, 6.784], [4.38, 4.168, 10.152], [7.067, 6.442, 15.072], [2.14, 1.703, 5.66], [7.668, 2.086, 10.974], [8.474, 5.95, 15.66], [4.805, 9.402, 8.585], [7.857, 9.764, 5.716], [9.148, 3.312, 9.188], [7.109, 8.189, 11.606], [8.753, 5.523, 7.587], [1.642, 5.239, 5.174], [3.768, 2.832, 10.894], [5.622, 3.816, 5.909], [9.032, 7.354, 5.753], [8.516, 5.862, 6.024], [6.401, 1.674, 11.932], [4.952, 2.414, 6.258], [10.045, 10.475, 13.568], [9.152, 8.893, 6.181], [4.192, 6.049, 5.752], [2.104, 0.169, 5.108], [2.278, 7.878, 5.067], [9.487, 4.816, 5.162], [2.812, 2.025, 9.801], [9.258, 9.316, 12.63], [5.515, 5.344, 6.425], [2.284, 7.912, 8.149], [5.266, 9.49, 10.13], [2.138, 6.531, 7.327], [2.01, 1.713, 7.296], [9.128, 10.453, 8.723], [8.616, 8.75, 11.232], [0.416, 6.69, 10.345], [7.696, 3.18, 9.816], [3.814, 0.082, 8.176], [1.738, 9.137, 7.252], [0.068, 5.431, 9.364], [-0.234, 1.247, 12.623], [6.985, 4.645, 10.295], [5.03, 1.82, 11.053], [5.77, 9.197, 11.658], [0.465, 4.179, 5.587], [3.65, 2.209, 5.31], [4.657, 8.604, 12.598], [6.9, 10.769, 23.351], [1.652, 3.758, 23.368], [6.975, 8.996, 19.261], [1.652, 10.762, 23.356], [4.095, 7.254, 23.417], [1.75, 9.035, 19.313], [5.524, 3.758, 21.877], [9.339, 3.761, 23.414], [6.899, 3.765, 23.344], [0.279, 10.763, 21.884], [9.341, 7.265, 23.408], [1.126, 3.716, 19.49], [0.778, 1.323, 17.593], [5.49, 8.867, 17.697], [3.491, 5.15, 18.528], [4.792, 3.761, 17.923], [7.33, 5.473, 19.266], [1.651, 7.265, 23.367], [4.095, 3.752, 23.412], [0.281, 3.764, 21.893], [1.76, 5.691, 19.286], [0.475, 7.362, 19.784], [9.664, 5.512, 21.599], [4.71, 10.886, 17.609], [1.688, 9.01, 21.404], [6.038, 2.154, 17.733], [5.766, 10.739, 19.571], [3.036, 10.515, 19.119], [6.936, 9.012, 21.399], [9.729, 7.356, 17.796], [9.662, 9.014, 21.593], [2.975, 7.53, 18.996], [1.691, 5.515, 21.411], [8.194, 9.013, 22.981], [2.944, 2.005, 22.99], [9.557, 10.686, 18.243], [8.35, 3.812, 19.497], [6.938, 5.52, 21.395], [1.896, 1.786, 19.231], [4.094, 10.755, 23.415], [8.327, 9.156, 17.647], [9.341, 10.763, 23.407], [8.191, 2.013, 22.978], [6.934, 2.013, 21.393], [0.735, 6.015, 17.671], [5.775, 7.252, 19.743], [9.663, 2.016, 21.594], [4.408, 2.006, 21.593], [3.099, 10.411, 16.311], [5.773, 3.749, 19.767], [4.413, 5.509, 21.602], [2.943, 9.004, 22.99], [8.278, 10.717, 19.736], [4.597, 6.999, 17.929], [8.191, 5.512, 22.982], [1.264, 10.748, 15.858], [5.525, 10.758, 21.882], [0.487, 10.745, 19.811], [3.436, 2.26, 18.051], [0.514, 9.127, 17.622], [1.688, 2.017, 21.405], [4.411, 9.006, 21.599], [9.362, 10.731, 15.029], [6.901, 7.264, 23.36], [8.661, 1.826, 17.712], [0.282, 7.263, 21.89], [5.53, 7.259, 21.887], [2.946, 5.506, 22.995], [7.323, 2.101, 19.318], [2.062, 4.923, 15.048], [1.437, 1.937, 15.012], [4.48, 3.972, 15.893], [6.409, 5.535, 12.851], [2.467, 7.496, 13.566], [7.523, 2.328, 15.488], [9.455, 7.278, 15.75], [3.924, 1.857, 14.382], [0.638, 3.844, 13.077], [0.269, 3.755, 16.71], [8.522, 5.61, 17.31], [1.302, 0.136, 10.968], [6.341, 2.638, 13.188], [4.192, 5.526, 13.72], [8.323, 7.258, 19.324], [7.136, 9.004, 15.187], [3.865, 6.618, 16.096], [5.656, 10.998, 15.854], [5.963, 5.492, 17.761]]}, "run_times": ["melt and quench of 2 cells with the learned potential PET-MAD, 64 runs (160 atoms): 2,282 to 7,462 s each on 4 vCPUs (AMD EPYC, Intel Xeon).", "r²SCAN relaxation, 126 runs (160 atoms): 100 to 864 s each on 16 vCPUs (AMD EPYC, Intel Xeon).", "HSE06 single point, 4 runs (160 atoms): 441 to 710 s each on 16 vCPUs (AMD EPYC, Intel Xeon)."]}